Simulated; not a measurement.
{"formula": "ZnS", "space_group": "R3m", "property": "band gap", "method": {"name": "HSE06, without phonons or spin–orbit coupling, but for the values that name the coupling", "program": "dft", "known_error": "In our tests on 150 semiconductors to which it gave 1 to 4 eV, HSE06 missed the measured gap by 0.3 eV on average, and was up to about 1 eV too narrow in ionic ones."}, "structure": {"cell": {"a": 3.81, "c": 168.079}, "sites": [["Zn", "3a", 0, 0, 0], ["Zn", "3a", 0, 0, 0.0371], ["Zn", "3a", 0, 0, 0.0926], ["Zn", "3a", 0, 0, 0.1482], ["Zn", "3a", 0, 0, 0.1852], ["Zn", "3a", 0, 0, 0.2408], ["Zn", "3a", 0, 0, 0.2963], ["Zn", "3a", 0, 0, 0.3519], ["Zn", "3a", 0, 0, 0.4074], ["Zn", "3a", 0, 0, 0.463], ["Zn", "3a", 0, 0, 0.5371], ["Zn", "3a", 0, 0, 0.5926], ["Zn", "3a", 0, 0, 0.6482], ["Zn", "3a", 0, 0, 0.7223], ["Zn", "3a", 0, 0, 0.7778], ["Zn", "3a", 0, 0, 0.8334], ["Zn", "3a", 0, 0, 0.8889], ["Zn", "3a", 0, 0, 0.9445], ["S", "3a", 0, 0, 0.0139], ["S", "3a", 0, 0, 0.051], ["S", "3a", 0, 0, 0.1065], ["S", "3a", 0, 0, 0.162], ["S", "3a", 0, 0, 0.1991], ["S", "3a", 0, 0, 0.2547], ["S", "3a", 0, 0, 0.3102], ["S", "3a", 0, 0, 0.3658], ["S", "3a", 0, 0, 0.4213], ["S", "3a", 0, 0, 0.4769], ["S", "3a", 0, 0, 0.551], ["S", "3a", 0, 0, 0.6065], ["S", "3a", 0, 0, 0.662], ["S", "3a", 0, 0, 0.7361], ["S", "3a", 0, 0, 0.7917], ["S", "3a", 0, 0, 0.8473], ["S", "3a", 0, 0, 0.9028], ["S", "3a", 0, 0, 0.9584]], "relaxed_in": "r²SCAN", "starting_structure": "a calculated one from the Materials Project"}, "values": {"band_gap_eV": 3.38, "gap_type": "direct", "valence_top_at": "Γ", "conduction_bottom_at": "Γ", "least_direct_gap_eV": 3.38, "band_gap_with_spin_orbit_eV": 3.36}, "measured": ["Measured on ZnS (phase not stated): band gap 3.66 eV (direct, bulk).", "Measured on ZnS (zincblende, F-43m): band gap 3.68 eV (300 K).", "Measured on ZnS (cubic, F-43m): band gap 3.67 eV (298 K).", "Measured on ZnS (sphalerite, F-43m): band gap 3.6 eV (at Γ).", "Measured on ZnS (zincblende, F-43m): band gap 3.8 eV (direct).", "Measured on ZnS (β, F-43m): band gap 3.6 eV (0 K)."], "ground_state": {"method": "r²SCAN", "program": "dft", "energy_above_hull_meV_per_atom": 0, "band_gap_eV": 2.71, "magnetic_order": "none"}, "notes_on_the_results": {"notes": ["The gap with spin–orbit coupling is HSE06's, less the 0.02 eV that the coupling takes from the gap in r²SCAN on this structure."]}, "run_times": {"this_property": ["HSE06 single point with band energies (36 atoms, 49 k-points, bands at 1 k-point): 3.6 min on 32 vCPUs (Intel Xeon).", "r²SCAN+SOC single point with band energies (36 atoms, 49 k-points, with a search for the band edges over many further k-points): 3.6 min on 16 vCPUs (Intel Xeon).", "Together these used 2.9 vCPU-hours.", "Of these, the runs added for a study of the band edges with spin–orbit coupling (methods run: r²SCAN+SOC) used 58 vCPU-minutes.", "A calculation may also rest on runs that weren't added for it."]}}